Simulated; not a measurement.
{"formula": "Cs3Tb2DyS6", "space_group": "C2/m", "property": "point defect", "of": {"defect": "Tb on Cs's site", "site": ["Cs", "4g", 0, 0.3331, 0]}, "method": {"name": "HSE06 supercell at one k-point, with the atoms held where r²SCAN+rVV10 left them after a search in PBEsol, and corrected for its size, with the 4f electrons of Tb held in the core, as many as Tb³⁺ has", "program": "VASP 6.6.1, with our DFT code for the band gap and the permittivities, and pydefect 0.10.1 for the correction", "known_error": "This sort of defect wasn't checked systematically, but donors' levels deeper than 0.1 eV were 0.3 eV from measured ones on average, and anion vacancies' 0.5 eV; any level at which the 4f shell of Tb gains or loses an electron is missing, and so is any charge that needs one."}, "notes": ["Charges from +2 to −2 were calculated, in a supercell of 48 atoms whose images lie 11.7 Å apart. There, at one mean-value k-point, away from Γ, VASP relaxed 21 defect structures with PBEsol, and then, with r²SCAN+rVV10, the best at each charge that the defect held. A relaxation stops, often at its first step in the second functional, once it is predicted to gain under 4 meV more in the first or 8 meV in the second, and that gain is counted. One that runs out of steps may have up to 50 meV left. The size correction (after Kumagai and Oba) uses a static permittivity of 8.8 to 13.4 by axis. Of two sites it is on the one that is lowest at a charge of +2, by 0.00 eV in PBEsol. Its other charges were started only there, and on another site its levels may differ.", "VASP then ran HSE06 on three of the defect's structures and on the perfect cell, with the atoms held. Those are the states that were stable in r²SCAN or might become so, and the hybrid hasn't tested any other charge. The valence-band top is the perfect cell's highest level, moved by r²SCAN's step from its k-point to the true top, and the gap of 3.0 eV is HSE06's by our DFT code. The 4f electrons of Tb and Dy are held in the core, so any band edge, level or trapping that they would bring is left out.", "Only the nearest neighbours are listed, so longer bonds may be left out.", "The remaining notes are on the crystal's structure and ground state.", "Tb and Dy are calculated as trivalent, with their 4f electrons held in the core, so those moments and levels are left out. Their PAW files are pslibrary's, regenerated with an added f projector that was set by agreement with VASP.", "The gap in r²SCAN+rVV10 is usually too narrow, but the 4f levels that are left out, above all Pr's and Tb's, can really lie inside a wide gap, and make the real one narrower still."], "caution": "Some of these results are doubtful; see the notes after them.", "values": {"host_band_gap_eV": 2.99, "stable_charges": [2, 1, 0], "further_charges_may_be_stable": true, "transition_levels": [{"charges": "+2/+1", "above_valence_band_eV": 2.58, "below_conduction_band_eV": 0.41}, {"charges": "+1/0", "above_valence_band_eV": null, "below_conduction_band_eV": null}]}, "structure": {"cell": {"a": 7.043, "b": 12.2, "c": 8.36, "beta": 106.31}, "sites": [["Cs", "2a", 0, 0, 0], ["Cs", "4g", 0, 0.3331, 0], ["Tb", "4h", 0, 0.1666, 0.5], ["Dy", "2d", 0, 0.5, 0.5], ["S", "4i", 0.2291, 0, 0.6835], ["S", "8j", 0.2271, 0.334, 0.6833]], "relaxed_in": "r²SCAN+rVV10", "starting_structure": "a calculated one from the Alexandria database"}, "ground_state": {"method": "r²SCAN+rVV10", "program": "our DFT code", "energy_above_hull_meV_per_atom": 3, "magnetic_order_without_4f_moments": "none"}, "notes_on_the_results": {"notes": ["As the Fermi level rises through the gap, the defect's charge goes from +2 to +1, then 0. (+2/+1) lies 2.58 eV above the valence-band top and 0.41 eV below the conduction-band bottom. (+1/0) isn't settled: at a charge of 0, a further electron may well be held like the one before it, but this method can't show by how much. It isn't known whether the defect can turn negative.", "Counting from the valence-band top, the study from r²SCAN+rVV10's energies, in the same gap, has (+2/+1) at 2.36 eV; (+1/0) not settled. That study's energy at a charge of +1 isn't plain r²SCAN's, whose self-interaction tends to spread a carrier. The trapped electron's energy is taken from its orbital, as calculated in the same structure without that carrier.", "At a charge of +2, it has 3 S at 2.58 Å and 2 Cs at 4.25 Å, where Cs had 6 S at 3.46 Å and 6 Cs at 4.07 Å (of which 4 Cs are now 4.28 Å away and 3 S are now 4.02 Å away), and lies 0.9 Å off the site. At a charge of +1, with one unpaired electron and 49% of the atoms' spin on one Tb, it has 3 S at 2.62 Å and 6 Cs at 4.23 to 4.26 Å, where Cs had 6 S at 3.46 Å and 6 Cs at 4.07 Å (of which 3 S are now 4.07 Å away), and lies 0.9 Å off the site.", "With self-interaction taken out, the study in r²SCAN traps an electron 0.63 eV from the conduction-band bottom, at a charge of +1. Methods can differ by half an eV or more on such a carrier, even on one structure.", "HSE06 often makes so wide a gap too narrow, by a few tenths of an eV or, in the widest, by over 2 eV, so levels may lie further from one edge or both than is given, and one just inside the true gap may be missed."]}, "run_times": {"this_property": ["Our DFT code, r²SCAN single point, 2 runs (12 atoms): 14 s (30 k-points) and 31 s (108 k-points) on 4 vCPUs (Intel Xeon).", "Our DFT code, r²SCAN single point with band energies, 2 runs (12 atoms, 30 k-points): 10 s (bands at 51 k-points) and 17 s (bands at 77 k-points) on 16 vCPUs (Intel Xeon).", "Our DFT code, r²SCAN single point with band energies, 2 runs (12 atoms): 23 s (4×4×4 k-mesh, bands at 4 k-points) and 28 s (30 k-points, bands at 36 k-points) on 4 vCPUs (Intel Xeon).", "Our DFT code, HSE06 single point with band energies (12 atoms, 30 k-points, bands at 3 k-points): 3.1 min on 16 vCPUs (Intel Xeon).", "Our DFT code, r²SCAN DFPT Γ-point phonons, permittivity and Born charges with their ground state (12 atoms, 48 k-points, 4×4×4 k-mesh for the field's response in a reduced basis, 288-point k-mesh for the sum of the electric susceptibility): 9.8 min on 16 vCPUs (Intel Xeon).", "pydefect, finite-size charge corrections, 25 runs: 1 to 3 s each on 4 vCPUs (AMD EPYC), summing to 35 s.", "Its runs, timed or not, include those on the perfect crystal, and the semilocal search for the defect's structures."]}}